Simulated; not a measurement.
{"series": "On oxides, a metal atom takes as many acnac as its valence", "what_changes": "the surface", "about": "These values are gathered from the members' own records, and the series may have further members that aren't given here. A pair of members is compared in the methods that have both. The methods disagree on it if two put it in opposite orders, each by more than any stated margin, and it's otherwise too close to tell if one is within that margin. Signs are counted likewise. A percentage is null where the mean size is within the margin. Agreement between methods doesn't show that they're right.", "quantities": [{"quantity": "the energy to take up the last ligand from its acid, in eV", "methods_and_checks": ["A model of a step in thermal atomic layer etching. Materials and reagents are varied systematically, so this pair needn't be a known or workable etch. Each value is the energy of its equation's right side less the left, so a large positive one is a very unfavourable step. What isn't in square brackets is a gas. Each gas is the one written molecule, though some would condense or form dimers, as those of Al and Ga do strongly. Plane-wave PAW DFT, with no zero-point terms. Learned potentials proposed the structures, r²SCAN+rVV10 converged them, and any other method is a single point on those. RPBE has no dispersion term, so can put a state that dispersion binds, as it does a large adsorbed molecule, far too high. This sort missed our check against whether acetylacetone etches oxide powders continuously, a little or not at all, which tests only an order. Over 9 cases, the energy of an atom's whole removal from one flat face in r²SCAN+rVV10 put 7 of 20 like pairs (35%) in the measured order, where the mark was 75% and chance gives 50%. So these energies alone don't tell which oxides an acid etches. No other acid was tested. Split afterwards, 4 of 6 pairs of one valence were right, but only 3 of the other 14. The likely reason is that these energies lack the entropy of the gas that is used up, and so favour a metal that takes more ligands. With two or more ligands on the atom, one search alone can miss a far lower form. "], "members": [{"member": "bare CoO(100)", "note": "[Co with 1 acnac, 1 H] + Hacnac → [Co with 2 acnac, 2 H]. In r²SCAN+rVV10 another spin of the surface lies within 0.3 eV, which the other methods didn't calculate and may prefer. With 2 acnac, the Co atom has moved 3.0 Å from its site, and is already partly removed. acnac is 4-iminopent-2-en-2-olate. HSE06-D3(BJ) and rev-vdW-DF2 are less sure here. Its own record lists a doubt.", "r²SCAN+rVV10": -1.88, "HSE06-D3(BJ)": -1.6, "rev-vdW-DF2": -1.88, "RPBE": -0.14}, {"member": "bare CuO(111)", "note": "[Cu with 1 acnac, 1 H] + Hacnac → [Cu with 2 acnac, 2 H]. In r²SCAN+rVV10 another spin of the surface lies within 0.3 eV, which the other methods didn't calculate and may prefer. With 2 acnac, the Cu atom has moved 3.7 Å from its site, and is already partly removed. acnac is 4-iminopent-2-en-2-olate. By a learned potential, the surface with 2 acnac on its Cu atom and 2 H on its O atoms is metastable by about 0.2 eV. HSE06-D3(BJ), RPBE and rev-vdW-DF2 are less sure here. Its own record lists a doubt.", "r²SCAN+rVV10": -1.27, "HSE06-D3(BJ)": -0.9, "rev-vdW-DF2": -1.1, "RPBE": 0.23}, {"member": "bare Cu₂O(111)", "note": "[surface] + Hacnac → [Cu with 1 acnac, 1 H]. With 1 acnac, 1 of the surface's own O has changed site. That state's energy includes this, on which the methods can differ much. In the surface with 1 acnac on its Cu atom and 1 H on its O atoms, the gap has all but closed in r²SCAN+rVV10, and the methods can differ much over that. acnac is 4-iminopent-2-en-2-olate. Its own record lists a doubt.", "r²SCAN+rVV10": -1.55, "HSE06-D3(BJ)": -0.72, "rev-vdW-DF2": -1.12, "RPBE": -0.1}, {"member": "bare MgO(100)", "note": "[Mg with 1 acnac, 1 H] + Hacnac → [Mg with 2 acnac, 2 H]. With 2 acnac, the Mg atom has moved 3.0 Å from its site, and is already partly removed. acnac is 4-iminopent-2-en-2-olate.", "r²SCAN+rVV10": -1.33, "HSE06-D3(BJ)": -1.38, "rev-vdW-DF2": -1.05, "RPBE": 0.17, "ωB97M-V": -1.37}, {"member": "bare NiO(100)", "note": "[Ni with 1 acnac, 1 H] + Hacnac → [Ni with 2 acnac, 2 H]. With 2 acnac, the Ni atom has moved 2.9 Å from its site, and is already partly removed. acnac is 4-iminopent-2-en-2-olate. HSE06-D3(BJ) and rev-vdW-DF2 are less sure here.", "r²SCAN+rVV10": -1.88, "HSE06-D3(BJ)": -1.59, "rev-vdW-DF2": -1.69, "RPBE": 0.05, "ωB97M-V": -1.64}, {"member": "bare amorphous Al₂O₃", "note": "[Al with 2 acnac, 2 H] + Hacnac → [Al with 3 acnac, 3 H]. With 3 acnac, the Al atom has moved 2.2 Å from its site. acnac is 4-iminopent-2-en-2-olate. By a learned potential, the surface with 2 acnac on its Al atom and 2 H on its O atoms is metastable by about 0.6 eV. Its own record lists a doubt.", "r²SCAN+rVV10": -1.28, "HSE06-D3(BJ)": -1.14, "rev-vdW-DF2": -1.22, "ωB97M-V": -1.4}, {"member": "bare bixbyite Y₂O₃(111)", "note": "One of its states wasn't found as a sound minimum, though it may have one."}, {"member": "bare hexagonal La₂O₃(0001)", "note": "[La with 2 acnac, 2 H] + Hacnac → [La with 3 acnac, 3 H]. With 3 acnac, 1 of the surface's own O has changed site. That state's energy includes this, on which the methods can differ much. With 3 acnac, a ligand is mainly bonded to a neighbouring La atom. acnac is 4-iminopent-2-en-2-olate. Its own record lists a doubt.", "r²SCAN+rVV10": -1.6, "HSE06-D3(BJ)": -1.72, "rev-vdW-DF2": -1.28, "RPBE": 0.12, "ωB97M-V": -1.86}, {"member": "bare wurtzite ZnO(10-10)", "note": "[Zn with 1 acnac, 1 H] + Hacnac → [Zn with 2 acnac, 2 H]. With 2 acnac, the Zn atom has moved 4.4 Å from its site, and is already partly removed. acnac is 4-iminopent-2-en-2-olate. By a learned potential, the surface with 2 acnac on its Zn atom and 2 H on its O atoms is metastable by about 0.4 eV. Its own record lists a doubt.", "r²SCAN+rVV10": -2.0, "HSE06-D3(BJ)": -1.95, "rev-vdW-DF2": -1.63, "RPBE": 0.06, "ωB97M-V": -2.17}, {"member": "bare α-Al₂O₃(0001)", "note": "[Al with 2 acnac, 2 H] + Hacnac → [Al with 3 acnac, 3 H]. With 2 acnac, the Al atom has moved 3.0 Å from its site. With 3 acnac, the Al atom has moved 3.0 Å from its site. acnac is 4-iminopent-2-en-2-olate. By a learned potential, the surface with 2 acnac on its Al atom and 2 H on its O atoms is metastable by about 0.2 eV. Its own record lists a doubt.", "r²SCAN+rVV10": -2.7, "HSE06-D3(BJ)": -2.72, "rev-vdW-DF2": -2.42, "RPBE": -1.04, "ωB97M-V": -2.69}, {"member": "bare β-Ga₂O₃(010)", "note": "[Ga with 2 acnac, 2 H] + Hacnac → [Ga with 3 acnac, 3 H]. With 2 acnac, 1 of the surface's own O has changed site. That state's energy includes this, on which the methods can differ much. With 2 acnac, the Ga atom has moved 4.0 Å from its site, and is already partly removed. With 3 acnac, 1 of the surface's own O has changed site. That state's energy includes this, on which the methods can differ much. With 3 acnac, the Ga atom has moved 3.5 Å from its site, and is already partly removed. acnac is 4-iminopent-2-en-2-olate. The whole face can rebuild to a lower form. Its own record lists a doubt.", "r²SCAN+rVV10": -2.55, "HSE06-D3(BJ)": -2.39, "rev-vdW-DF2": -1.99, "RPBE": 0.55, "ωB97M-V": -2.68}]}, {"quantity": "the energy for the atom to leave with its ligands, in eV", "methods_and_checks": ["A model of a step in thermal atomic layer etching. Materials and reagents are varied systematically, so this pair needn't be a known or workable etch. Each value is the energy of its equation's right side less the left, so a large positive one is a very unfavourable step. What isn't in square brackets is a gas. Each gas is the one written molecule, though some would condense or form dimers, as those of Al and Ga do strongly. Plane-wave PAW DFT, with no zero-point terms. Learned potentials proposed the structures, r²SCAN+rVV10 converged them, and any other method is a single point on those. RPBE has no dispersion term, so can put a state that dispersion binds, as it does a large adsorbed molecule, far too high. This sort missed our check against whether acetylacetone etches oxide powders continuously, a little or not at all, which tests only an order. Over 9 cases, the energy of an atom's whole removal from one flat face in r²SCAN+rVV10 put 7 of 20 like pairs (35%) in the measured order, where the mark was 75% and chance gives 50%. So these energies alone don't tell which oxides an acid etches. No other acid was tested. Split afterwards, 4 of 6 pairs of one valence were right, but only 3 of the other 14. The likely reason is that these energies lack the entropy of the gas that is used up, and so favour a metal that takes more ligands. With two or more ligands on the atom, one search alone can miss a far lower form. "], "members": [{"member": "bare CoO(100)", "note": "[Co with 2 acnac, 2 H] → [vacancy, 2 H] + Co(acnac)₂. In r²SCAN+rVV10 another spin of the surface lies within 0.3 eV, which the other methods didn't calculate and may prefer. With 2 acnac, the Co atom has moved 3.0 Å from its site, and is already partly removed. In r²SCAN+rVV10 another spin of Co(acnac)₂ lies within 0.3 eV, which the other methods didn't calculate and may prefer. The Co ion's spin changes, on which methods differ much. HSE06-D3(BJ) and rev-vdW-DF2 are less sure here. Its own record lists a doubt.", "r²SCAN+rVV10": 2.5, "HSE06-D3(BJ)": 2.85, "rev-vdW-DF2": 1.39, "RPBE": -1.14}, {"member": "bare CuO(111)", "note": "[Cu with 2 acnac, 2 H] → [vacancy, 2 H] + Cu(acnac)₂. In r²SCAN+rVV10 another spin of the surface lies within 0.3 eV, which the other methods didn't calculate and may prefer. With 2 acnac, the Cu atom has moved 3.7 Å from its site, and is already partly removed. By a learned potential, the surface with 2 acnac on its Cu atom and 2 H on its O atoms is metastable by about 0.2 eV. HSE06-D3(BJ), RPBE and rev-vdW-DF2 are less sure here. Its own record lists a doubt.", "r²SCAN+rVV10": 2.46, "HSE06-D3(BJ)": 1.97, "rev-vdW-DF2": 2.05}, {"member": "bare Cu₂O(111)", "note": "[Cu with 1 acnac, 1 H] → [vacancy, 1 H] + Cu(acnac). With 1 acnac, 1 of the surface's own O has changed site. That state's energy includes this, on which the methods can differ much. In the surface with 1 acnac on its Cu atom and 1 H on its O atoms, the gap has all but closed in r²SCAN+rVV10, and the methods can differ much over that. Around the vacancy, 1 of the surface's own O has changed site. That state's energy includes this, on which the methods can differ much. In the surface without its Cu atom and with 1 H in its place, the gap has all but closed in r²SCAN+rVV10, and the methods can differ much over that. In r²SCAN+rVV10 the vacancy can heal by 0.2 eV. RPBE and rev-vdW-DF2 are less sure here. Its own record lists a doubt.", "r²SCAN+rVV10": 3.15, "HSE06-D3(BJ)": 3.21, "rev-vdW-DF2": 2.5, "RPBE": 1.07}, {"member": "bare MgO(100)", "note": "[Mg with 2 acnac, 2 H] → [vacancy, 2 H] + Mg(acnac)₂. With 2 acnac, the Mg atom has moved 3.0 Å from its site, and is already partly removed.", "r²SCAN+rVV10": 2.84, "HSE06-D3(BJ)": 3.33, "rev-vdW-DF2": 2.34, "RPBE": 0.23, "ωB97M-V": 2.91}, {"member": "bare NiO(100)", "note": "[Ni with 2 acnac, 2 H] → [vacancy, 2 H] + Ni(acnac)₂. With 2 acnac, the Ni atom has moved 2.9 Å from its site, and is already partly removed. The Ni ion's spin changes, on which methods differ much. HSE06-D3(BJ) and rev-vdW-DF2 are less sure here.", "r²SCAN+rVV10": 2.73, "HSE06-D3(BJ)": 2.8, "rev-vdW-DF2": 1.54, "RPBE": -1.09, "ωB97M-V": 2.83}, {"member": "bare amorphous Al₂O₃", "note": "[Al with 3 acnac, 3 H] → [vacancy, 3 H] + Al(acnac)₃. With 3 acnac, the Al atom has moved 2.2 Å from its site. Around the vacancy, 1 of the surface's own O has changed site. That state's energy includes this, on which the methods can differ much. Its own record lists a doubt.", "r²SCAN+rVV10": 3.0, "HSE06-D3(BJ)": 3.08, "rev-vdW-DF2": 2.7, "RPBE": -0.31, "ωB97M-V": 3.27}, {"member": "bare bixbyite Y₂O₃(111)", "note": "One of its states wasn't found as a sound minimum, though it may have one."}, {"member": "bare hexagonal La₂O₃(0001)", "note": "[La with 3 acnac, 3 H] → [vacancy, 3 H] + La(acnac)₃. With 3 acnac, 1 of the surface's own O has changed site. That state's energy includes this, on which the methods can differ much. With 3 acnac, a ligand is mainly bonded to a neighbouring La atom. Its own record lists a doubt.", "r²SCAN+rVV10": 4.25, "HSE06-D3(BJ)": 4.77, "rev-vdW-DF2": 3.37, "RPBE": -1.16, "ωB97M-V": 4.54}, {"member": "bare wurtzite ZnO(10-10)", "note": "[Zn with 2 acnac, 2 H] → [vacancy, 2 H] + Zn(acnac)₂. With 2 acnac, the Zn atom has moved 4.4 Å from its site, and is already partly removed. By a learned potential, the surface with 2 acnac on its Zn atom and 2 H on its O atoms is metastable by about 0.4 eV. Its own record lists a doubt.", "r²SCAN+rVV10": 3.43, "HSE06-D3(BJ)": 3.39, "rev-vdW-DF2": 2.79, "RPBE": 0.09, "ωB97M-V": 3.57}, {"member": "bare α-Al₂O₃(0001)", "note": "[Al with 3 acnac, 3 H] → [vacancy, 3 H] + Al(acnac)₃. With 3 acnac, the Al atom has moved 3.0 Å from its site. Its own record lists a doubt.", "r²SCAN+rVV10": 5.98, "HSE06-D3(BJ)": 6.44, "rev-vdW-DF2": 5.46, "RPBE": 2.54, "ωB97M-V": 6.13}, {"member": "bare β-Ga₂O₃(010)", "note": "[Ga with 3 acnac, 3 H] → [vacancy, 3 H] + Ga(acnac)₃. With 3 acnac, 1 of the surface's own O has changed site. That state's energy includes this, on which the methods can differ much. With 3 acnac, the Ga atom has moved 3.5 Å from its site, and is already partly removed. Around the vacancy, 1 of the surface's own O has changed site. That state's energy includes this, on which the methods can differ much. The whole face can rebuild to a lower form. Its own record lists a doubt.", "r²SCAN+rVV10": 5.2, "HSE06-D3(BJ)": 5.17, "rev-vdW-DF2": 4.26, "RPBE": 0.3, "ωB97M-V": 5.42}]}, {"quantity": "the energy of the whole removal from this site, in eV", "methods_and_checks": ["A model of a step in thermal atomic layer etching. Materials and reagents are varied systematically, so this pair needn't be a known or workable etch. Each value is the energy of its equation's right side less the left, so a large positive one is a very unfavourable step. What isn't in square brackets is a gas. Each gas is the one written molecule, though some would condense or form dimers, as those of Al and Ga do strongly. Plane-wave PAW DFT, with no zero-point terms. Learned potentials proposed the structures, r²SCAN+rVV10 converged them, and any other method is a single point on those. RPBE has no dispersion term, so can put a state that dispersion binds, as it does a large adsorbed molecule, far too high. This sort missed our check against whether acetylacetone etches oxide powders continuously, a little or not at all, which tests only an order. Over 9 cases, the energy of an atom's whole removal from one flat face in r²SCAN+rVV10 put 7 of 20 like pairs (35%) in the measured order, where the mark was 75% and chance gives 50%. So these energies alone don't tell which oxides an acid etches. No other acid was tested. Split afterwards, 4 of 6 pairs of one valence were right, but only 3 of the other 14. The likely reason is that these energies lack the entropy of the gas that is used up, and so favour a metal that takes more ligands. With two or more ligands on the atom, one search alone can miss a far lower form. "], "members": [{"member": "bare CoO(100)", "note": "[surface] + 2 Hacnac → [vacancy, 2 H] + Co(acnac)₂. In r²SCAN+rVV10 another spin of Co(acnac)₂ lies within 0.3 eV, which the other methods didn't calculate and may prefer. The Co ion's spin changes, on which methods differ much. HSE06-D3(BJ) and rev-vdW-DF2 are less sure here. Its own record lists a doubt.", "r²SCAN+rVV10": -0.68, "HSE06-D3(BJ)": 0.09, "rev-vdW-DF2": -1.7, "RPBE": -1.11}, {"member": "bare CuO(111)", "note": "[surface] + 2 Hacnac → [vacancy, 2 H] + Cu(acnac)₂. RPBE and rev-vdW-DF2 are less sure here. Its own record lists a doubt.", "r²SCAN+rVV10": -0.9, "HSE06-D3(BJ)": -0.99}, {"member": "bare Cu₂O(111)", "note": "[surface] + Hacnac → [vacancy, 1 H] + Cu(acnac). Around the vacancy, 1 of the surface's own O has changed site. That state's energy includes this, on which the methods can differ much. In the surface without its Cu atom and with 1 H in its place, the gap has all but closed in r²SCAN+rVV10, and the methods can differ much over that. In r²SCAN+rVV10 the vacancy can heal by 0.2 eV. RPBE and rev-vdW-DF2 are less sure here. Its own record lists a doubt.", "r²SCAN+rVV10": 1.6, "HSE06-D3(BJ)": 2.5, "rev-vdW-DF2": 1.38, "RPBE": 0.98}, {"member": "bare MgO(100)", "note": "[surface] + 2 Hacnac → [vacancy, 2 H] + Mg(acnac)₂.", "r²SCAN+rVV10": 0.52, "HSE06-D3(BJ)": 0.79, "rev-vdW-DF2": 0.57, "RPBE": 0.56, "ωB97M-V": 0.54}, {"member": "bare NiO(100)", "note": "[surface] + 2 Hacnac → [vacancy, 2 H] + Ni(acnac)₂. The Ni ion's spin changes, on which methods differ much. HSE06-D3(BJ) is less sure here.", "r²SCAN+rVV10": -0.36, "HSE06-D3(BJ)": 0.11, "rev-vdW-DF2": -1.08, "ωB97M-V": 0.09}, {"member": "bare amorphous Al₂O₃", "note": "[surface] + 3 Hacnac → [vacancy, 3 H] + Al(acnac)₃. Around the vacancy, 1 of the surface's own O has changed site. That state's energy includes this, on which the methods can differ much. Its own record lists a doubt.", "r²SCAN+rVV10": -3.17, "HSE06-D3(BJ)": -2.91, "rev-vdW-DF2": -2.79, "RPBE": -1.85, "ωB97M-V": -3.08}, {"member": "bare bixbyite Y₂O₃(111)", "note": "[surface] + 3 Hacnac → [vacancy, 3 H] + Y(acnac)₃.", "r²SCAN+rVV10": -0.62, "HSE06-D3(BJ)": -0.51, "rev-vdW-DF2": -0.46, "RPBE": -0.48, "ωB97M-V": -0.65}, {"member": "bare hexagonal La₂O₃(0001)", "note": "[surface] + 3 Hacnac → [vacancy, 3 H] + La(acnac)₃. Its own record lists a doubt.", "r²SCAN+rVV10": -0.65, "HSE06-D3(BJ)": -0.6, "rev-vdW-DF2": -0.54, "RPBE": -0.82, "ωB97M-V": -0.81}, {"member": "bare wurtzite ZnO(10-10)", "note": "[surface] + 2 Hacnac → [vacancy, 2 H] + Zn(acnac)₂. Its own record lists a doubt.", "r²SCAN+rVV10": -0.77, "HSE06-D3(BJ)": -0.68, "rev-vdW-DF2": -0.71, "RPBE": -0.76, "ωB97M-V": -0.84}, {"member": "bare α-Al₂O₃(0001)", "note": "[surface] + 3 Hacnac → [vacancy, 3 H] + Al(acnac)₃. Its own record lists a doubt.", "r²SCAN+rVV10": -2.44, "HSE06-D3(BJ)": -2.1, "rev-vdW-DF2": -2.1, "RPBE": -1.29, "ωB97M-V": -2.36}, {"member": "bare β-Ga₂O₃(010)", "note": "[surface] + 3 Hacnac → [vacancy, 3 H] + Ga(acnac)₃. Around the vacancy, 1 of the surface's own O has changed site. That state's energy includes this, on which the methods can differ much. The whole face can rebuild to a lower form. Its own record lists a doubt.", "r²SCAN+rVV10": -3.58, "HSE06-D3(BJ)": -3.39, "rev-vdW-DF2": -3.12, "RPBE": -2.54, "ωB97M-V": -3.56}]}, {"quantity": "the energy of the whole removal from the bulk crystal, in eV", "methods_and_checks": ["A model of a step in thermal atomic layer etching. Materials and reagents are varied systematically, so this pair needn't be a known or workable etch. Each value is the energy of its equation's right side less the left, so a large positive one is a very unfavourable step. What isn't in square brackets is a gas. Each gas is the one written molecule, though some would condense or form dimers, as those of Al and Ga do strongly. Plane-wave PAW DFT, with no zero-point terms. Learned potentials proposed the structures, r²SCAN+rVV10 converged them, and any other method is a single point on those. RPBE has no dispersion term, so can put a state that dispersion binds, as it does a large adsorbed molecule, far too high. This sort missed our check against whether acetylacetone etches oxide powders continuously, a little or not at all, which tests only an order. Over 9 cases, the energy of an atom's whole removal from one flat face in r²SCAN+rVV10 put 7 of 20 like pairs (35%) in the measured order, where the mark was 75% and chance gives 50%. So these energies alone don't tell which oxides an acid etches. No other acid was tested. Split afterwards, 4 of 6 pairs of one valence were right, but only 3 of the other 14. The likely reason is that these energies lack the entropy of the gas that is used up, and so favour a metal that takes more ligands. With two or more ligands on the atom, one search alone can miss a far lower form. "], "members": [{"member": "bare CoO(100)", "note": "[Co's share of the crystal] + 2 Hacnac → Co(acnac)₂ + H₂O. In r²SCAN+rVV10 another spin of Co(acnac)₂ lies within 0.3 eV, which the other methods didn't calculate and may prefer. The Co ion's spin changes, on which methods differ much. It doesn't depend on the face. Its own record lists a doubt.", "r²SCAN+rVV10": -0.02, "rev-vdW-DF2": -0.7, "RPBE": -0.91}, {"member": "bare CuO(111)", "note": "[Cu's share of the crystal] + 2 Hacnac → Cu(acnac)₂ + H₂O. It doesn't depend on the face. Its own record lists a doubt.", "r²SCAN+rVV10": 0.1, "HSE06-D3(BJ)": 0.09, "rev-vdW-DF2": 0.07, "RPBE": -0.33}, {"member": "bare Cu₂O(111)", "note": "[Cu's share of the crystal] + Hacnac → Cu(acnac) + 0.5 H₂O. It doesn't depend on the face. Its own record lists a doubt.", "r²SCAN+rVV10": 1.88, "HSE06-D3(BJ)": 1.8, "rev-vdW-DF2": 1.58, "RPBE": 1.14}, {"member": "bare MgO(100)", "note": "[Mg's share of the crystal] + 2 Hacnac → Mg(acnac)₂ + H₂O. It doesn't depend on the face.", "r²SCAN+rVV10": 0.97, "HSE06-D3(BJ)": 1.16, "rev-vdW-DF2": 0.83, "RPBE": 0.34, "ωB97M-V": 0.93}, {"member": "bare NiO(100)", "note": "[Ni's share of the crystal] + 2 Hacnac → Ni(acnac)₂ + H₂O. The Ni ion's spin changes, on which methods differ much. It doesn't depend on the face.", "r²SCAN+rVV10": 0.06, "HSE06-D3(BJ)": 0.31, "rev-vdW-DF2": -0.75, "RPBE": -0.96, "ωB97M-V": 0.34}, {"member": "bare bixbyite Y₂O₃(111)", "note": "[Y's share of the crystal] + 3 Hacnac → Y(acnac)₃ + 1.5 H₂O. It doesn't depend on the face.", "r²SCAN+rVV10": 0.79, "HSE06-D3(BJ)": 0.89, "rev-vdW-DF2": 0.78, "RPBE": 0.4, "ωB97M-V": 0.72}, {"member": "bare hexagonal La₂O₃(0001)", "note": "[La's share of the crystal] + 3 Hacnac → La(acnac)₃ + 1.5 H₂O. It doesn't depend on the face. Its own record lists a doubt.", "r²SCAN+rVV10": 0.88, "HSE06-D3(BJ)": 0.97, "rev-vdW-DF2": 0.85, "RPBE": 0.28, "ωB97M-V": 0.75}, {"member": "bare wurtzite ZnO(10-10)", "note": "[Zn's share of the crystal] + 2 Hacnac → Zn(acnac)₂ + H₂O. It doesn't depend on the face. Its own record lists a doubt.", "r²SCAN+rVV10": 0.48, "HSE06-D3(BJ)": 0.48, "RPBE": 0.0, "ωB97M-V": 0.42}, {"member": "bare α-Al₂O₃(0001)", "note": "[Al's share of the crystal] + 3 Hacnac → Al(acnac)₃ + 1.5 H₂O. It doesn't depend on the face. Its own record lists a doubt.", "r²SCAN+rVV10": 0.48, "rev-vdW-DF2": 0.47, "RPBE": 0.41, "ωB97M-V": 0.47}, {"member": "bare β-Ga₂O₃(010)", "note": "[Ga's share of the crystal] + 3 Hacnac → Ga(acnac)₃ + 1.5 H₂O. It doesn't depend on the face. Its own record lists a doubt.", "r²SCAN+rVV10": 0.4, "HSE06-D3(BJ)": 0.48, "rev-vdW-DF2": 0.4}]}]}